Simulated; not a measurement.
{"formula": "Cd2GeSiP4", "space_group": "I-4", "property": "infrared spectrum", "method": {"name": "r²SCAN, from the harmonic vibrations at Γ and the Born charges", "program": "dft", "known_error": "In our tests of r²SCAN on 200 measured infrared and Raman lines of 41 crystals, half of the frequencies were within 1.6% and nine in ten within 7%, soft ones worst, but no intensity was compared with a measurement."}, "notes": ["By symmetry, the optical modes are 3A, seen in Raman spectra alone; and 6B + 6E, seen in both Raman and infrared spectra.", "The lines are at their harmonic, transverse frequencies. Stability away from Γ wasn't calculated. Only some are described one by one, mostly the strongest. Intensities are areas, averaged over directions and for a mole of the formula as it's written. A relative one has the largest as 100. Brackets give the direction of the field that is absorbed. Only the main shares of the kinetic energy are given. A line with no motion named may still stretch bonds.", "The remaining notes are on the crystal's structure and ground state.", "The gap in r²SCAN is typically 20 to 30% too narrow, by our tests."], "values": {"infrared_active_lines": 12, "strongest_line_cm-1": 463, "its_intensity_km_per_mol": 997, "total_intensity_km_per_mol": 2781, "highest_polar_longitudinal_frequency_cm-1": 480, "lines": [{"frequency_cm-1": 67, "symmetry": "E (⊥ c)", "relative_intensity": 0, "raman_active": true, "kinetic_energy": "Cd 81%"}, {"frequency_cm-1": 132, "symmetry": "E (⊥ c)", "relative_intensity": 5, "raman_active": true, "kinetic_energy": "Ge 37%, Cd 36%, P 19%"}, {"frequency_cm-1": 215, "symmetry": "E (⊥ c)", "relative_intensity": 19, "raman_active": true, "kinetic_energy": "P 36%, Si 26%, Ge 20%"}, {"frequency_cm-1": 261, "symmetry": "B (∥ c)", "relative_intensity": 21, "raman_active": true, "kinetic_energy": "P 42%, Ge 34%"}, {"frequency_cm-1": 281, "symmetry": "E (⊥ c)", "relative_intensity": 18, "raman_active": true, "kinetic_energy": "P 86%"}, {"frequency_cm-1": 301, "symmetry": "B (∥ c)", "relative_intensity": 19, "raman_active": true, "kinetic_energy": "P 76%, Si 17%"}, {"frequency_cm-1": 359, "symmetry": "E (⊥ c)", "relative_intensity": 49, "raman_active": true, "kinetic_energy": "P 74%, Ge 23%", "motion": "stretches Ge–P"}, {"frequency_cm-1": 372, "symmetry": "B (∥ c)", "relative_intensity": 2, "raman_active": true, "kinetic_energy": "P 84%", "motion": "stretches Ge–P"}, {"frequency_cm-1": 461, "symmetry": "B (∥ c)", "relative_intensity": 45, "raman_active": true, "kinetic_energy": "Si 51%, P 49%", "motion": "stretches Si–P"}, {"frequency_cm-1": 463, "symmetry": "E (⊥ c)", "relative_intensity": 100, "raman_active": true, "kinetic_energy": "Si 56%, P 43%", "motion": "stretches Si–P"}], "all_absorbing_lines_cm-1": [67, 86, 98, 132, 215, 261, 281, 301, 359, 372, 461, 463], "their_relative_intensities": [0, 0, 0, 5, 19, 21, 18, 19, 49, 2, 45, 100]}, "structure": {"cell": {"a": 5.73, "c": 10.643}, "sites": [["Cd", "2a", 0, 0, 0], ["Cd", "2c", 0, 0.5, 0.25], ["Ge", "2b", 0, 0, 0.5], ["Si", "2d", 0, 0.5, 0.75], ["P", "8g", 0.2101, 0.256, 0.628]], "relaxed_in": "r²SCAN", "starting_structure": "a calculated one from the Open Quantum Materials Database"}, "ground_state": {"method": "r²SCAN", "program": "dft", "energy_above_hull_meV_per_atom": 0, "magnetic_order": "none"}, "notes_on_the_results": {"notes": ["The Born charges, as means over directions and each element's atoms, are 2.02 for Cd, 2.34 for Ge, 2.28 for Si and −2.16 for P."]}, "run_times": {"this_property": ["r²SCAN DFPT Γ-point phonons, permittivity and Born charges with their ground state (8 atoms, 5×5×5 k-mesh, 6×6×6 k-mesh for the field's response in a reduced basis): 5.0 min on 16 vCPUs (AMD EPYC)."]}}